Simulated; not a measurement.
{"formula": "Bi2O2Se", "space_group": "I4/mmm", "property": "the electronic and static permittivities, Born charges and optical vibrations at Γ", "method": {"name": "the dielectric response, starting from the crystal as relaxed in revPBE+D3", "program": "our DFT code", "run_in": "revPBE+D3", "as_run": ["Our DFT code calculated the response to a field and the vibrations at Γ by perturbation theory in revPBE+D3, for the relaxed crystal."], "by_quantity": ["birefringence: revPBE+D3, of the electrons alone, at long wavelengths; in size", "refractive index: revPBE+D3, of the electrons alone, at long wavelengths"], "in_general": "Perturbation theory gives the electronic permittivity and, except in most magnets, the Born charges. Where it can't take the ground state's functional, another stands in. Harmonic vibrations give the ions' part. Against measurements, r²SCAN's electronic permittivity was typically 5% off (HSE06's 2%), at worst 31% high or 66% low, and the top frequency 3%. Across 120 crystals, r²SCAN's static permittivity was typically 4% off below 20, and 21% above. Our DFT code gives the electrons' response and force constants. A repeat uses VASP. Our own scripts take slopes where runs give only forces or Berry phases, impose symmetry and sum rules, find the modes, and apply Gonze and Lee's formulas."}, "notes": ["Our DFT code calculated the response to a field and the vibrations at Γ by perturbation theory in revPBE+D3, for the relaxed crystal."], "structure": {"cell": {"a": 3.881, "c": 12.114}, "sites": [["Bi", "4e", 0, 0, 0.3554], ["O", "4d", 0, 0.5, 0.25], ["Se", "2a", 0, 0, 0]], "relaxed_in": "revPBE+D3", "starting_structure": "a calculated one from the Materials Project"}, "values": {"electronic_permittivity": 12.46, "static_permittivity": 115.4, "refractive_index": 3.53, "birefringence": 0.498, "lowest_optical_vibration_at_Γ_in_cm⁻¹": 62, "highest_vibration_at_Γ_without_the_longitudinal_shift_in_cm⁻¹": 439, "highest_vibration_at_Γ_with_the_longitudinal_shift_in_cm⁻¹": 500}, "notes_on_the_results": {"notes": ["Electronic permittivity ε∞, with the ions held: 13.60 in the plane of a and b and 10.18 along c, with a mean of 12.46. Well below the gap and above the vibrations, the mean gives a refractive index of 3.530, and the birefringence is 0.498, with the lower index for a field along c.", "Born charges in e, as means over directions: Bi +5.88, O −3.94, Se −3.89 (principal values −4.35, −4.35 and −2.98).", "Static permittivity, with the ions free and the cell held: 135 in the plane of a and b and 75.6 along c, with a mean of 115. Of the 103 that the ions add to the mean, 72.3 comes from the vibration at 62 cm⁻¹ (kinetic energy 80% Se and 18% Bi), 19.6 from that at 70 cm⁻¹ (79% Se and 18% Bi) and 8.89 from that at 269 cm⁻¹ (92% O). The polar vibrations' mean frequency, weighted by what each adds and taken over inverse squares, is 67 cm⁻¹.", "Optical vibrations at Γ, without the longitudinal shift, in cm⁻¹: 62* (×2), 66 (×2), 70*, 165, 269* (×2), 356, 380*, 439 (×2). Those marked * are infrared-active. The lowest one's kinetic energy is 80% Se and 18% Bi, and the highest one's 100% O. With the field that a long polar wave brings, the highest frequency in any direction is 500 cm⁻¹, and that vibration's kinetic energy is 93% O."]}, "run_times": {"this_calculation": ["Our DFT code, revPBE+D3 DFPT Γ-point phonons, permittivity and Born charges with their ground state (5 atoms, 147 k-points, 384-point k-mesh for the field's response in a reduced basis): 6.7 min on 4 vCPUs (Intel Xeon).", "Our DFT code, revPBE+D3 DFPT Γ-point phonons, permittivity and Born charges with their ground state (5 atoms, 800 k-points, 2,200-point k-mesh for the field's response in a reduced basis, 3,520-point k-mesh for the sum of the electric susceptibility): 8.9 min on 16 vCPUs (Intel Xeon).", "Together these used 2.8 vCPU-hours."]}}